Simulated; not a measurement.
{"material": "CuAu(101) on ZnO(10−10) (wurtzite structure)", "family": "metal films on oxides and halides", "design": {"metal": "CuAu(101)", "substrate": "ZnO(10-10)"}, "interface": "CuAu(101) on ZnO(10−10) (wurtzite structure)", "metal_structure": "L1₀", "model": "A clean film on a clean face, at 0 K. It is strained to a common cell with at least six of its atoms to a layer, and never to a smaller one or a multiple of that, even where the two lattices match, so it usually meets the face at many different sites. The work of adhesion is the work to part them, or twice the metal's surface energy if that is less. The contact angle follows from it by the Young–Dupré equation.", "method": "r²SCAN+rVV10 with PAW at 450 eV, in the DFT code. The learned potential PET-MAD searched for the face's reconstruction and the film's placing, and DFT relaxed the lowest that it found, with the ceramic's lower half held and the film's outer layers rigid. There is no dipole correction. Each material's crystal and surface energy, and an insulator's band edges, were calculated once beforehand, and aren't among this design's timed runs.", "check_against_measurements": {"summary": "The work of adhesion was compared with published wetting, mostly read at second hand (Harding 1970, Ogino 1973, Li 1992, Gladkikh 2015, and others). Nearly all is of liquid drops, whose works were divided by 0.78, the median ratio of the liquids' measured tensions to the calculated surface energies. On 46 pairs, changes were 0.73 J/m² off, against 0.84 for predicting none, but changes of substrate alone were no better than predicting none, and Fe, Co and Ni on silica came out about 1 J/m² too low. So the least change is supported only for a change of metal. A single contact angle, fitted to all pairs, does better, at 0.60. Pairs that reacted in the laboratory were left out, though some are allowed here, such as Ti on MgO. The angle was not scored, and the height and the barrier are unchecked. Three pairs that were found later, on Y₂O₃ and BaTiO₃, were missed by 0.4 to 0.6 J/m², and leave those figures nearly as they are. Only 16 of the listed crystals were compared, so the rest are unchecked, as are films of Sb, Bi and compounds.", "properties": {"work of adhesion": {"bar": "missed, with an error in a change of 0.73 J/m² where at most 0.45 was allowed, and 73% of signs right where 80% were needed", "least_change_taken_as_resolved": "0.8 J/m²"}}, "failed": {"a work of adhesion's change between two substrates": "an error in a change of 0.68 J/m², against a bar of 0.45 and 0.60 for predicting no change"}}, "warnings": ["A barrier below about 1 eV may be no barrier at all, since r²SCAN's Fermi level stops near its own conduction edge, which lies up to 0.8 eV below HSE06's.", "The film is perfectly ordered, and none of its elements is let gather at a face. Its contact angle is only formal."], "work_of_adhesion_J_per_m2": 1.41, "work_to_part_J_per_m2": 1.41, "work_to_part_before_sides_relax_J_per_m2": 1.88, "work_to_part_by_PET_MAD_J_per_m2": 0.96, "given_back_as_sides_relax_J_per_m2": {"film": 0.16, "ceramic": 0.3}, "contact_angle_degrees": 90, "metal_surface_energy_J_per_m2": 1.41, "ceramic_surface_energy_mean_of_both_faces_J_per_m2": 1.3, "first_layer_above_highest_ceramic_atom_angstrom": 2.19, "first_layer_to_nearest_ceramic_atom": {"Au–Zn": {"least_angstrom": 2.55, "mean_angstrom": 2.86, "film_atoms": 4, "film_atoms_near_the_least": 2, "near_means_within_angstrom": 0.35}, "Au–O": {"least_angstrom": 2.75, "mean_angstrom": 3.06, "film_atoms": 4, "film_atoms_near_the_least": 2, "near_means_within_angstrom": 0.35}, "Cu–Zn": {"least_angstrom": 2.58, "mean_angstrom": 2.75, "film_atoms": 4, "film_atoms_near_the_least": 3, "near_means_within_angstrom": 0.35}, "Cu–O": {"least_angstrom": 1.99, "mean_angstrom": 2.59, "film_atoms": 4, "film_atoms_near_the_least": 2, "near_means_within_angstrom": 0.35}}, "in_the_top_angstrom_of_a_cell_of_the_bare_face": "2 O and 2 Zn", "area_angstrom2": 50.3, "film_principal_strains": [0.0261, -0.0511], "angle_as_laid_between_film_shortest_in_plane_bond_and_face_shortest_repeat_degrees": 28.2, "k_mesh": [5, 3, 1], "electron_barrier_with_HSE06_edges_eV": 0.52, "ceramic_HSE06_gap_on_its_mesh_eV": 2.56, "barrier_range_over_the_middle_atoms_eV": 0.38, "barrier_definition": "The bulk's HSE06 conduction edge, lined up on the electrostatic potential at the slab's middle atoms, less the slab's r²SCAN+rVV10 Fermi level. The range is the span of those atoms' line-ups. That span is between single sites of a thin, relaxed slab, and isn't the mean's error. In 173 test designs the innermost atoms alone moved the mean by at most about 0.25 eV.", "bulk_HSE06_and_r2SCAN_edges_seconds_on_16_CPUs": 14, "crystals": ["CuAu is indexed in P4/mmm, with a = 2.845 Å, c = 3.533 Å, as DFT relaxed it. It started from the Crystallography Open Database's entry 9004223, which PET-MAD relaxed first."], "structure_relaxed_by_PET_MAD": {"cell_angstrom": [[0.0, 5.195, 0.0], [-9.676, 0.0, 0.0], [0.0, 0.0, 26.562]], "elements": ["Zn", "Zn", "Zn", "O", "O", "O", "Zn", "Zn", "Zn", "O", "O", "O", "Zn", "Zn", "Zn", "O", "O", "O", "Zn", "Zn", "Zn", "O", "O", "O", "Zn", "Zn", "Zn", "O", "O", "O", "Zn", "Zn", "Zn", "O", "O", "O", "Cu", "Cu", "Cu", "Cu", "Au", "Au", "Au", "Au", "Cu", "Cu", "Cu", "Cu", "Au", "Au", "Au", "Au", "Cu", "Cu", "Cu", "Cu", "Au", "Au", "Au", "Au", "Cu", "Cu", "Cu", "Cu", "Au", "Au", "Au", "Au"], "positions_angstrom": [[-3.228, 0.166, 5.77], [-0.003, 0.166, 5.77], [-6.453, 0.166, 5.77], [-3.225, 1.986, 5.5], [-9.675, 1.986, 5.5], [-6.45, 1.986, 5.5], [-4.837, 2.583, 6.318], [-1.612, 2.583, 6.318], [-8.062, 2.583, 6.318], [-4.84, 4.55, 6.381], [-1.615, 4.55, 6.381], [-8.066, 4.55, 6.381], [-4.838, 0.002, 8.28], [-1.613, 0.002, 8.28], [-8.063, 0.002, 8.28], [-4.838, 1.973, 8.28], [-1.613, 1.973, 8.28], [-8.063, 1.973, 8.28], [-3.227, 2.6, 9.157], [0.007, 2.598, 9.178], [-6.456, 2.588, 9.192], [-3.224, 4.576, 9.203], [-0.008, 4.575, 9.197], [-6.44, 4.567, 9.205], [-3.233, 5.205, 11.068], [0.018, 5.206, 11.081], [-6.424, 5.147, 11.118], [-3.211, 1.982, 11.05], [0.008, 1.984, 11.08], [-6.463, 1.93, 11.08], [-4.851, 2.545, 11.955], [-1.602, 2.678, 11.909], [-8.057, 2.583, 12.053], [-4.786, 4.504, 12.026], [-1.623, 4.654, 12.029], [-8.061, 4.514, 11.895], [-1.818, 5.306, 13.919], [-9.124, 6.732, 14.259], [-4.463, 4.27, 14.02], [-6.746, 8.141, 14.325], [-4.319, 6.841, 14.358], [-1.835, 7.876, 14.454], [-6.783, 5.583, 14.298], [-9.118, 4.104, 14.365], [-3.053, 7.325, 16.697], [-10.272, 8.598, 16.654], [-5.452, 5.99, 16.602], [-7.839, 4.68, 16.596], [-3.024, 4.724, 16.31], [-10.285, 5.962, 16.517], [-5.402, 8.6, 16.545], [-7.839, 7.26, 16.613], [-1.569, 4.906, 18.846], [-8.826, 6.205, 18.846], [-3.988, 8.803, 18.846], [-6.407, 7.504, 18.846], [-3.988, 6.205, 18.846], [-1.569, 7.504, 18.846], [-6.407, 4.906, 18.846], [-8.826, 8.803, 18.846], [-2.521, 6.44, 21.062], [-9.778, 7.738, 21.062], [-4.94, 5.141, 21.062], [-7.359, 9.037, 21.062], [-2.521, 9.037, 21.062], [-9.778, 5.141, 21.062], [-4.94, 7.738, 21.062], [-7.359, 6.44, 21.062]]}, "structure_relaxed_by_DFT": {"cell_angstrom": [[0.0, 5.195, 0.0], [-9.676, 0.0, 0.0], [0.0, 0.0, 26.562]], "elements": ["Zn", "Zn", "Zn", "O", "O", "O", "Zn", "Zn", "Zn", "O", "O", "O", "Zn", "Zn", "Zn", "O", "O", "O", "Zn", "Zn", "Zn", "O", "O", "O", "Zn", "Zn", "Zn", "O", "O", "O", "Zn", "Zn", "Zn", "O", "O", "O", "Cu", "Cu", "Cu", "Cu", "Au", "Au", "Au", "Au", "Cu", "Cu", "Cu", "Cu", "Au", "Au", "Au", "Au", "Cu", "Cu", "Cu", "Cu", "Au", "Au", "Au", "Au", "Cu", "Cu", "Cu", "Cu", "Au", "Au", "Au", "Au"], "positions_angstrom": [[-3.228, 0.166, 5.77], [-0.003, 0.166, 5.77], [-6.453, 0.166, 5.77], [-3.225, 1.986, 5.5], [-9.675, 1.986, 5.5], [-6.45, 1.986, 5.5], [-4.837, 2.583, 6.318], [-1.612, 2.583, 6.318], [-8.062, 2.583, 6.318], [-4.84, 4.55, 6.381], [-1.615, 4.55, 6.381], [-8.066, 4.55, 6.381], [-4.838, 0.002, 8.28], [-1.613, 0.002, 8.28], [-8.063, 0.002, 8.28], [-4.838, 1.973, 8.28], [-1.613, 1.973, 8.28], [-8.063, 1.973, 8.28], [-3.228, 2.598, 9.159], [0.007, 2.597, 9.179], [-6.455, 2.588, 9.195], [-3.224, 4.571, 9.183], [-0.009, 4.571, 9.176], [-6.44, 4.564, 9.191], [-3.241, 5.205, 11.052], [0.016, 5.204, 11.067], [-6.433, 5.138, 11.119], [-3.218, 1.976, 11.039], [-0.004, 1.98, 11.066], [-6.466, 1.919, 11.065], [-4.857, 2.512, 11.965], [-1.614, 2.67, 11.905], [-8.067, 2.577, 12.027], [-4.786, 4.471, 11.978], [-1.628, 4.643, 11.986], [-8.072, 4.499, 11.864], [-1.787, 5.319, 13.85], [-9.099, 6.706, 14.177], [-4.45, 4.217, 13.944], [-6.723, 8.054, 14.217], [-4.302, 6.793, 14.355], [-1.83, 7.887, 14.444], [-6.75, 5.497, 14.371], [-9.108, 4.077, 14.373], [-3.108, 7.427, 16.678], [-10.345, 8.676, 16.646], [-5.478, 6.097, 16.628], [-7.907, 4.752, 16.611], [-3.066, 4.808, 16.209], [-10.321, 6.029, 16.431], [-5.454, 8.695, 16.445], [-7.882, 7.331, 16.529], [-1.556, 4.873, 18.778], [-8.813, 6.172, 18.778], [-3.975, 8.77, 18.778], [-6.394, 7.471, 18.778], [-3.975, 6.172, 18.778], [-1.556, 7.471, 18.778], [-6.394, 4.873, 18.778], [-8.813, 8.77, 18.778], [-2.508, 6.406, 20.994], [-9.765, 7.705, 20.994], [-4.927, 5.108, 20.994], [-7.346, 9.004, 20.994], [-2.508, 9.004, 20.994], [-9.765, 5.108, 20.994], [-4.927, 7.705, 20.994], [-7.346, 6.406, 20.994]]}, "run_times": ["search of a film's placings with PET-MAD (68 atoms): 51 s on 16 vCPUs (AMD EPYC).", "r²SCAN+rVV10 relaxation of a slab, 5 runs (32 to 68 atoms): 43 to 195 s each on 16 vCPUs (AMD EPYC, Intel Xeon).", "r²SCAN+rVV10 levels of a slab (68 atoms): 97 s on 16 vCPUs (Intel Xeon)."]}